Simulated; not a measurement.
{"series": "The ions of CuCl₂₋ₙBrₙ, in the gas", "what_changes": "the number of Cl ligands that Br replaces, n", "about": "These values are gathered from the members' own records, and the series may have further members that aren't given here. A pair of members is compared in the methods that have both. The methods disagree on it if two put it in opposite orders, each by more than any stated margin, and it's otherwise too close to tell if one is within that margin. Signs are counted likewise. A percentage is null where the mean size is within the margin. Agreement between methods doesn't show that they're right.", "quantities": [{"quantity": "the vertical ionisation energy, in eV", "methods_and_checks": ["Single points in PySCF, in a triple-zeta basis with diffuse functions (quadruple zeta for CCSD(T)), on ωB97X-D3(BJ) structures, with a shared spin–orbit shift and, unless the value is vertical, zero-point energy. A member may never have been made. The check that follows covers only the members that are marked as within it. On 24 measured vertical ionisation energies of transition metals' compounds (d⁰ and d¹⁰ halides and oxides, metallocenes and two carbonyls), ωB97M-V is off by a mean of 0.22 eV (2.3%), which passes the limit of 5% that was set beforehand, as do its trends."], "members": [{"member": "CuCl2", "note": "It's within the check.", "ωB97M-V": 11.14, "PBE0-D3(BJ)": 11.01, "r²SCAN-D4": 10.62, "B2GP-PLYP-D3(BJ)": 10.41, "CCSD(T)": 11.08}, {"member": "CuClBr", "note": "It's within the check.", "ωB97M-V": 10.58, "PBE0-D3(BJ)": 10.55, "r²SCAN-D4": 10.23, "B2GP-PLYP-D3(BJ)": 9.82, "CCSD(T)": 10.59}, {"member": "CuBr2", "note": "It's within the check.", "ωB97M-V": 10.05, "PBE0-D3(BJ)": 10.11, "r²SCAN-D4": 9.84, "B2GP-PLYP-D3(BJ)": 9.33, "CCSD(T)": 10.0}], "agreement": {"margin": 0.05, "all methods": {"on_each_member's_sign": {"agree": 3, "disagree": 0}, "on_each_pair's_order": {"agree": 3, "disagree": 0}}, "PBE0-D3(BJ) against ωB97M-V": {"on_each_member's_sign": {"agree": 3, "disagree": 0}, "on_each_pair's_order": {"agree": 3, "disagree": 0}, "mean_difference": -0.0333, "mean_absolute_difference_as_percent_of_the_mean_size": 0.7, "mean_absolute_difference_in_changes_between_members_as_percent_of_their_mean_size": 17.4}, "r²SCAN-D4 against ωB97M-V": {"on_each_member's_sign": {"agree": 3, "disagree": 0}, "on_each_pair's_order": {"agree": 3, "disagree": 0}, "mean_difference": -0.36, "mean_absolute_difference_as_percent_of_the_mean_size": 3.4, "mean_absolute_difference_in_changes_between_members_as_percent_of_their_mean_size": 28.4}, "B2GP-PLYP-D3(BJ) against ωB97M-V": {"on_each_member's_sign": {"agree": 3, "disagree": 0}, "on_each_pair's_order": {"agree": 3, "disagree": 0}, "mean_difference": -0.737, "mean_absolute_difference_as_percent_of_the_mean_size": 7.0, "mean_absolute_difference_in_changes_between_members_as_percent_of_their_mean_size": 3.7}, "CCSD(T) against ωB97M-V": {"on_each_member's_sign": {"agree": 3, "disagree": 0}, "on_each_pair's_order": {"agree": 3, "disagree": 0}, "mean_difference": -0.0333, "mean_absolute_difference_as_percent_of_the_mean_size": 0.4, "mean_absolute_difference_in_changes_between_members_as_percent_of_their_mean_size": 6.4}}}, {"quantity": "the adiabatic ionisation energy, in eV", "methods_and_checks": ["Single points in PySCF, in a triple-zeta basis with diffuse functions (quadruple zeta for CCSD(T)), on ωB97X-D3(BJ) structures, with a shared spin–orbit shift and, unless the value is vertical, zero-point energy. A member may never have been made. Each ion has the lowest form that any start reached. Other isomers weren't searched for, and may lie lower. The check that follows covers only the members that are marked as within it. On 23 measured adiabatic ionisation energies of transition metals' compounds (small oxides, carbonyls, Cp compounds and three monofluorides), ωB97M-V is off by a mean of 0.22 eV (2.9%), which passes the limit of 5% that was set beforehand, as do its trends."], "members": [{"member": "CuCl2", "note": "CuCl2⁺ has 1 new Cl–Cl contact at a bonding distance (2.01 Å). So this value isn't comparable with an intact ion's. In r²SCAN-D4 the adiabatic ionisation energy is above the vertical one, by up to 0.69 eV in electronic energy, which a method's own lowest structures and states couldn't give. These are single points on ωB97X-D3(BJ)'s, so at least one of the two values is poor there.", "ωB97M-V": 10.45, "PBE0-D3(BJ)": 10.71, "r²SCAN-D4": 11.31, "B2GP-PLYP-D3(BJ)": 9.93, "CCSD(T)": 10.46}, {"member": "CuClBr", "note": "CuClBr⁺ has 1 new Cl–Br contact at a bonding distance (2.16 Å). So this value isn't comparable with an intact ion's. In r²SCAN-D4 the adiabatic ionisation energy is above the vertical one, by up to 0.59 eV in electronic energy, which a method's own lowest structures and states couldn't give. These are single points on ωB97X-D3(BJ)'s, so at least one of the two values is poor there.", "ωB97M-V": 10.0, "PBE0-D3(BJ)": 10.28, "r²SCAN-D4": 10.9, "B2GP-PLYP-D3(BJ)": 9.41, "CCSD(T)": 10.02}, {"member": "CuBr2", "note": "The double hybrid lies 0.60 eV outside the other functionals' range for this value. Either side may be wrong, as where one determinant describes a species badly. In r²SCAN-D4 the adiabatic ionisation energy is above the vertical one, by up to 0.12 eV in electronic energy, which a method's own lowest structures and states couldn't give. These are single points on ωB97X-D3(BJ)'s, so at least one of the two values is poor there. Its own record has more doubts.", "ωB97M-V": 9.99, "PBE0-D3(BJ)": 10.11, "r²SCAN-D4": 9.91, "B2GP-PLYP-D3(BJ)": 9.31, "CCSD(T)": 9.96}], "agreement": {"margin": 0.05, "all methods": {"on_each_member's_sign": {"agree": 3, "disagree": 0}, "on_each_pair's_order": {"agree": 2, "disagree": 0, "too_close_to_tell": 1}}, "PBE0-D3(BJ) against ωB97M-V": {"on_each_member's_sign": {"agree": 3, "disagree": 0}, "on_each_pair's_order": {"agree": 2, "disagree": 0, "too_close_to_tell": 1}, "mean_difference": 0.22, "mean_absolute_difference_as_percent_of_the_mean_size": 2.2, "mean_absolute_difference_in_changes_between_members_as_percent_of_their_mean_size": 34.8}, "r²SCAN-D4 against ωB97M-V": {"on_each_member's_sign": {"agree": 3, "disagree": 0}, "on_each_pair's_order": {"agree": 2, "disagree": 0, "too_close_to_tell": 1}, "mean_difference": 0.56, "mean_absolute_difference_as_percent_of_the_mean_size": 6.0, "mean_absolute_difference_in_changes_between_members_as_percent_of_their_mean_size": 213.0}, "B2GP-PLYP-D3(BJ) against ωB97M-V": {"on_each_member's_sign": {"agree": 3, "disagree": 0}, "on_each_pair's_order": {"agree": 2, "disagree": 0, "too_close_to_tell": 1}, "mean_difference": -0.597, "mean_absolute_difference_as_percent_of_the_mean_size": 5.9, "mean_absolute_difference_in_changes_between_members_as_percent_of_their_mean_size": 34.8}, "CCSD(T) against ωB97M-V": {"on_each_member's_sign": {"agree": 3, "disagree": 0}, "on_each_pair's_order": {"agree": 2, "disagree": 0, "too_close_to_tell": 1}, "mean_difference": 0.0, "mean_absolute_difference_as_percent_of_the_mean_size": 0.2, "mean_absolute_difference_in_changes_between_members_as_percent_of_their_mean_size": 10.9}}}, {"quantity": "the adiabatic electron affinity, in eV", "methods_and_checks": ["Single points in PySCF, in a triple-zeta basis with diffuse functions (quadruple zeta for CCSD(T)), on ωB97X-D3(BJ) structures, with a shared spin–orbit shift and, unless the value is vertical, zero-point energy. A member may never have been made. Each ion has the lowest form that any start reached. Other isomers weren't searched for, and may lie lower. The check that follows covers only the members that are marked as within it. On 36 measured adiabatic electron affinities of transition metals' compounds (mostly oxides and carbonyls, with only two halides), ωB97M-V is off by a mean of 0.20 eV (9.8%), which passes the limit of 12% that was set beforehand, as do its trends."], "members": [{"member": "CuCl2", "note": "It's within the check. The double hybrid lies 0.71 eV outside the other functionals' range for this value. Either side may be wrong, as where one determinant describes a species badly.", "ωB97M-V": 4.2, "PBE0-D3(BJ)": 3.97, "r²SCAN-D4": 3.77, "B2GP-PLYP-D3(BJ)": 4.92, "CCSD(T)": 4.38}, {"member": "CuClBr", "note": "It's within the check. The double hybrid lies 0.74 eV outside the other functionals' range for this value. Either side may be wrong, as where one determinant describes a species badly.", "ωB97M-V": 4.2, "PBE0-D3(BJ)": 3.94, "r²SCAN-D4": 3.72, "B2GP-PLYP-D3(BJ)": 4.94, "CCSD(T)": 4.39}, {"member": "CuBr2", "note": "It's within the check. The double hybrid lies 0.76 eV outside the other functionals' range for this value. Either side may be wrong, as where one determinant describes a species badly.", "ωB97M-V": 4.2, "PBE0-D3(BJ)": 3.92, "r²SCAN-D4": 3.68, "B2GP-PLYP-D3(BJ)": 4.97, "CCSD(T)": 4.4}], "agreement": {"margin": 0.05, "all methods": {"on_each_member's_sign": {"agree": 3, "disagree": 0}, "on_each_pair's_order": {"agree": 0, "disagree": 0, "too_close_to_tell": 3}}, "PBE0-D3(BJ) against ωB97M-V": {"on_each_member's_sign": {"agree": 3, "disagree": 0}, "on_each_pair's_order": {"agree": 0, "disagree": 0, "too_close_to_tell": 3}, "mean_difference": -0.257, "mean_absolute_difference_as_percent_of_the_mean_size": 6.1, "mean_absolute_difference_in_changes_between_members_as_percent_of_their_mean_size": null}, "r²SCAN-D4 against ωB97M-V": {"on_each_member's_sign": {"agree": 3, "disagree": 0}, "on_each_pair's_order": {"agree": 0, "disagree": 0, "too_close_to_tell": 3}, "mean_difference": -0.477, "mean_absolute_difference_as_percent_of_the_mean_size": 11.3, "mean_absolute_difference_in_changes_between_members_as_percent_of_their_mean_size": null}, "B2GP-PLYP-D3(BJ) against ωB97M-V": {"on_each_member's_sign": {"agree": 3, "disagree": 0}, "on_each_pair's_order": {"agree": 0, "disagree": 0, "too_close_to_tell": 3}, "mean_difference": 0.743, "mean_absolute_difference_as_percent_of_the_mean_size": 17.7, "mean_absolute_difference_in_changes_between_members_as_percent_of_their_mean_size": null}, "CCSD(T) against ωB97M-V": {"on_each_member's_sign": {"agree": 3, "disagree": 0}, "on_each_pair's_order": {"agree": 0, "disagree": 0, "too_close_to_tell": 3}, "mean_difference": 0.19, "mean_absolute_difference_as_percent_of_the_mean_size": 4.5, "mean_absolute_difference_in_changes_between_members_as_percent_of_their_mean_size": null}}}, {"quantity": "the peak of the total cross section for ionisation by electrons, in Å²", "methods_and_checks": ["The binary-encounter-Bethe (BEB) model, on PySCF's Hartree–Fock orbitals with its threshold moved to DFT's ionisation energy, or on G₀W₀'s levels from ωB97X-D3(BJ). Both have core potentials beyond Ne. On 1 measured peak cross section of a transition metal's compound, BEB on Hartree–Fock's levels is off by 0.30 Å² (2.0%), but that is too few to judge."], "members": [{"member": "CuCl2", "BEB on Hartree–Fock's levels": 8.77, "BEB on G₀W₀'s levels": 9.46}, {"member": "CuClBr", "BEB on Hartree–Fock's levels": 9.57, "BEB on G₀W₀'s levels": 10.1}, {"member": "CuBr2", "BEB on Hartree–Fock's levels": 10.5, "BEB on G₀W₀'s levels": 11.1}], "agreement": {"BEB on G₀W₀'s levels against BEB on Hartree–Fock's levels": {"on_each_member's_sign": {"agree": 3, "disagree": 0}, "on_each_pair's_order": {"agree": 3, "disagree": 0}, "mean_difference": 0.607, "mean_absolute_difference_as_percent_of_the_mean_size": 6.3, "mean_absolute_difference_in_changes_between_members_as_percent_of_their_mean_size": 9.2}}}, {"quantity": "the mean static electronic polarisability, in Å³", "methods_and_checks": ["ωB97M-V without its VV10 term, in PySCF, with all electrons in x2c-TZVPPall and diffuse functions. The polarisability is the electronic part alone, from the dipole in small static fields. The check that follows covers only the members that are marked as within it. On 16 measured polarisabilities (of hydrides, halides, three metallocenes and OsO4), ωB97M-V is off by a mean of 0.31 Å³ (3.6%), which passes the limit of 6% that was set beforehand, as do its trends."], "members": [{"member": "CuCl2", "ωB97M-V": 10.2}, {"member": "CuClBr", "ωB97M-V": 12.5}, {"member": "CuBr2", "ωB97M-V": 15.4}]}]}